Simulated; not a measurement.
{"material": "amorphous Si₀.₇Ga₀.₃O₁.₁₃N₀.₄₈ on GaN", "family": "amorphous insulators on GaN and silicon carbide", "design": {"channel": "GaN", "host": "Si", "guest": "Ga", "share": 0.3, "nitrogen": 0.3}, "what": "one cell of amorphous Si₀.₇Ga₀.₃O₁.₁₃N₀.₄₈", "formula": "Ga14N22O54Si33", "method": "Quenched from the melt with the learned potential PET-MAD, which also gave the vibrations, and relaxed with its cell in r²SCAN (our DFT code). The gap with vibrations is from one snapshot, so its difference from the gap at rest is noisy. A gap is at Γ. It passes over one filled level for every 20 anions, and up to as many empty ones that are spread over fewer than ten atoms. The optical permittivity is from r²SCAN in VASP.", "check_against_measurements": {"summary": "Barriers for holes were compared with 18 photoemission values from three groups, mostly of simple oxides on GaN. A change of insulator within one group's values was 0.63 eV off, against 1.03 eV for predicting no change, but among the metal oxides alone it was hardly better than predicting no change. Barriers for electrons failed the same check (1.6 eV off, no better than no change), and oxynitrides, the interface's own dipole and the other properties are unchecked.", "properties": {"barrier for holes": {"bar": "missed, with an error in a change of 0.63 eV, where 0.5 was allowed and predicting no change gives 1.03", "least_change_taken_as_resolved": "0.65 eV"}}, "failed": {"barrier for electrons": "an error in a change of 1.63 eV, against a bar of 0.50 and 1.60 for predicting no change"}}, "known_limit": "Against 12 measured cases on GaN and SiC, ten of this method's conduction edges were within about 0.8 eV, as often high as low. MgO's was about 3 eV too low, and that of an oxide of Al and Ti 1.5 eV too high. So a change in the barrier for electrons between insulators was no better than predicting none.", "caveats": ["By our own rule, a cell is partly crystallised if its cations' strongest Bragg peak is over half a perfect crystal's. Glassy ones have 0.15 to 0.4 of it, and some lie between.", "The hybrid's gaps of these glasses can miss those of real films by about 2 eV either way. Silica's is 9.9 eV against a measured 8.9 (Afanas'ev and Stesmans, 2000), and MgO's barriers on GaN are 2.3 eV for holes and 0.1 for electrons, against a measured 1.2 and 2.8 (Supardan and colleagues, 2019)."], "quench_ps": 13.8, "partly_crystallised": false, "density_g_cm3": 2.819, "optical_permittivity_zz": 2.643, "gap_ev": {"r2scan": 3.477, "hse06": 4.436, "dielectric_dependent_pbe0": 6.369, "dielectric_dependent_pbe0_with_vibrations": 6.127}, "cations": {"Ga": {"anions_around": 3.714, "median_bond_angstrom": 1.873}, "Si": {"anions_around": 4.0, "median_bond_angstrom": 1.651}}, "largest_force_left_ev_angstrom": 0.041, "structure_from_learned_potential": {"lattice_angstrom": [[12.21, 0.0, 0.0], [0.0, 12.21, 0.0], [0.0, 0.0, 12.21]], "sites_fractional": [["O", 0.2423, 0.4569, 0.3859], ["O", 0.3431, 0.0941, 0.8437], ["N", 0.4305, 0.4824, 0.0908], ["O", 0.5105, 0.1453, 0.2627], ["Ga", 0.4478, 0.5464, 0.3669], ["N", 0.2177, 0.6865, 0.8484], ["Si", 0.3107, 0.3543, 0.4394], ["O", 0.3647, 0.2879, 0.7586], ["Ga", 0.1716, 0.0986, 0.879], ["O", 0.3593, 0.6223, 0.2771], ["O", 0.4432, 0.0723, 0.4507], ["O", 0.8433, 0.7043, 0.5755], ["Si", 0.901, 0.9811, 0.5483], ["N", 0.3936, 0.9991, 0.0449], ["Si", 0.5731, 0.6714, 0.818], ["N", 0.2842, 0.3576, 0.5738], ["Si", 0.695, 0.498, 0.7051], ["Ga", 0.6568, 0.7478, 0.0953], ["Ga", 0.2808, 0.4854, 0.0698], ["Ga", 0.3574, 0.7346, 0.8117], ["Si", 0.7737, 0.6912, 0.4651], ["O", 0.8122, 0.8978, 0.3108], ["Si", 0.8535, 0.1215, 0.7365], ["Si", 0.9627, 0.2553, 0.1682], ["O", 0.379, 0.7809, 0.1294], ["Si", 0.2756, 0.9857, 0.2728], ["Si", 0.6053, 0.108, 0.8073], ["O", 0.5847, 0.5377, 0.3052], ["Ga", 0.1269, 0.5787, 0.7816], ["O", 0.858, 0.2533, 0.2522], ["N", 0.4151, 0.949, 0.2597], ["Si", 0.5003, 0.0329, 0.3377], ["O", 0.677, 0.5921, 0.8006], ["N", 0.1835, 0.4346, 0.7526], ["O", 0.6259, 0.6075, 0.0745], ["O", 0.8818, 0.3095, 0.4619], ["Si", 0.3121, 0.4011, 0.6995], ["Ga", 0.1923, 0.2372, 0.6148], ["O", 0.2086, 0.9548, 0.8922], ["N", 0.997, 0.8911, 0.5092], ["O", 0.5992, 0.9923, 0.872], ["O", 0.6248, 0.7799, 0.8767], ["Si", 0.298, 0.6921, 0.1873], ["Si", 0.1325, 0.3445, 0.845], ["N", 0.5692, 0.8686, 0.0667], ["O", 0.5957, 0.5268, 0.621], ["O", 0.0702, 0.2166, 0.5263], ["N", 0.8325, 0.4743, 0.3159], ["O", 0.9354, 0.1931, 0.0541], ["O", 0.8709, 0.6888, 0.355], ["N", 0.4161, 0.8639, 0.8773], ["Ga", 0.2525, 0.2674, 0.0366], ["Si", 0.16, 0.6781, 0.979], ["O", 0.9017, 0.011, 0.6795], ["O", 0.7743, 0.9465, 0.5193], ["O", 0.489, 0.6163, 0.9114], ["O", 0.6173, 0.9785, 0.3641], ["O", 0.8929, 0.2237, 0.6591], ["N", 0.1991, 0.3892, 0.9685], ["Si", 0.474, 0.5813, 0.6289], ["N", 0.6814, 0.3487, 0.3782], ["Si", 0.1407, 0.4524, 0.2975], ["Si", 0.3164, 0.1057, 0.4793], ["Si", 0.4431, 0.8949, 0.1259], ["O", 0.3967, 0.5, 0.7039], ["Si", 0.9369, 0.5536, 0.363], ["O", 0.4288, 0.5952, 0.5066], ["Ga", 0.1231, 0.2242, 0.3603], ["O", 0.2011, 0.4208, 0.1843], ["O", 0.2777, 0.1126, 0.2155], ["N", 0.3988, 0.2581, 0.0623], ["O", 0.6756, 0.378, 0.7502], ["N", 0.1675, 0.143, 0.0238], ["N", 0.4797, 0.6942, 0.7157], ["O", 0.0108, 0.6137, 0.6963], ["Si", 0.4918, 0.3577, 0.0779], ["O", 0.9877, 0.3829, 0.1357], ["Si", 0.8652, 0.7907, 0.2534], ["Si", 0.909, 0.2508, 0.9356], ["Si", 0.3398, 0.9731, 0.9155], ["Si", 0.5291, 0.543, 0.0148], ["O", 0.8193, 0.5105, 0.6599], ["N", 0.2408, 0.6282, 0.0784], ["O", 0.1514, 0.2186, 0.7837], ["Ga", 0.045, 0.4388, 0.0115], ["Si", 0.5499, 0.8814, 0.9225], ["O", 0.5724, 0.4148, 0.9745], ["Ga", 0.4166, 0.1267, 0.1299], ["O", 0.4348, 0.3781, 0.3835], ["N", 0.064, 0.1712, 0.2277], ["Ga", 0.1162, 0.9435, 0.4605], ["O", 0.0651, 0.5815, 0.9478], ["O", 0.7222, 0.1149, 0.7446], ["O", 0.1065, 0.7879, 0.0394], ["Ga", 0.6666, 0.328, 0.8869], ["Si", 0.8188, 0.3354, 0.3477], ["O", 0.5085, 0.1179, 0.7135], ["Si", 0.9346, 0.2159, 0.5345], ["O", 0.7893, 0.7478, 0.1573], ["N", 0.0032, 0.3456, 0.8921], ["Si", 0.11, 0.8282, 0.1667], ["O", 0.9581, 0.5484, 0.4938], ["O", 0.6847, 0.7817, 0.4306], ["O", 0.796, 0.3133, 0.9502], ["O", 0.1963, 0.7611, 0.2442], ["Si", 0.694, 0.4894, 0.3603], ["O", 0.5891, 0.2025, 0.8958], ["O", 0.9881, 0.8156, 0.2179], ["O", 0.7174, 0.5748, 0.4611], ["Si", 0.3827, 0.1569, 0.7281], ["N", 0.2695, 0.2214, 0.4105], ["N", 0.2424, 0.9993, 0.4109], ["Si", 0.1505, 0.0946, 0.151], ["Ga", 0.5544, 0.2998, 0.3097], ["O", 0.0622, 0.3586, 0.347], ["O", 0.9095, 0.1425, 0.8543], ["O", 0.9066, 0.0983, 0.4813], ["Si", 0.7202, 0.9084, 0.4067], ["O", 0.0537, 0.5585, 0.2987], ["N", 0.299, 0.1202, 0.6179], ["N", 0.163, 0.957, 0.1891], ["O", 0.5805, 0.3249, 0.1668], ["Si", 0.9133, 0.592, 0.6133]]}, "structure_after_r2scan": {"lattice_angstrom": [[12.028, 0.069, 0.004], [0.069, 12.45, -0.016], [0.004, -0.016, 12.095]], "sites_fractional": [["O", 0.2467, 0.4555, 0.3832], ["O", 0.3455, 0.0968, 0.8441], ["N", 0.4311, 0.4844, 0.0927], ["O", 0.5136, 0.1436, 0.2584], ["Ga", 0.4433, 0.542, 0.3645], ["N", 0.2167, 0.6861, 0.8491], ["Si", 0.3125, 0.3517, 0.4393], ["O", 0.3682, 0.2883, 0.7578], ["Ga", 0.1753, 0.1102, 0.8861], ["O", 0.3599, 0.6272, 0.2774], ["O", 0.4471, 0.0735, 0.4487], ["O", 0.8413, 0.7009, 0.5749], ["Si", 0.9014, 0.981, 0.5503], ["N", 0.3959, 0.0006, 0.0428], ["Si", 0.5721, 0.6675, 0.8168], ["N", 0.2809, 0.3563, 0.574], ["Si", 0.6952, 0.4941, 0.7041], ["Ga", 0.6561, 0.7424, 0.0878], ["Ga", 0.2809, 0.4903, 0.0648], ["Ga", 0.3558, 0.7364, 0.811], ["Si", 0.7714, 0.6899, 0.4629], ["O", 0.8153, 0.8931, 0.3133], ["Si", 0.8581, 0.1212, 0.7394], ["Si", 0.963, 0.2571, 0.1696], ["O", 0.3757, 0.7842, 0.1256], ["Si", 0.2771, 0.9862, 0.2729], ["Si", 0.6064, 0.1048, 0.8098], ["O", 0.5814, 0.5362, 0.3006], ["Ga", 0.1273, 0.578, 0.7833], ["O", 0.8557, 0.2567, 0.2518], ["N", 0.4177, 0.948, 0.2589], ["Si", 0.5032, 0.0336, 0.334], ["O", 0.6767, 0.5874, 0.8002], ["N", 0.1834, 0.4363, 0.7542], ["O", 0.6325, 0.6028, 0.0689], ["O", 0.8828, 0.3067, 0.4628], ["Si", 0.3124, 0.4, 0.6999], ["Ga", 0.1923, 0.2372, 0.618], ["O", 0.2053, 0.9662, 0.894], ["N", 0.9991, 0.8915, 0.5122], ["O", 0.6003, 0.9882, 0.8692], ["O", 0.6234, 0.7758, 0.8731], ["Si", 0.2973, 0.6958, 0.1873], ["Si", 0.1325, 0.3481, 0.8467], ["N", 0.5692, 0.8638, 0.0627], ["O", 0.5952, 0.523, 0.6188], ["O", 0.0708, 0.2109, 0.5259], ["N", 0.8328, 0.4734, 0.3169], ["O", 0.9357, 0.1961, 0.0552], ["O", 0.8708, 0.6857, 0.3522], ["N", 0.4136, 0.8659, 0.8724], ["Ga", 0.2371, 0.284, 0.0658], ["Si", 0.1564, 0.6796, 0.9797], ["O", 0.9058, 0.0124, 0.6822], ["O", 0.7736, 0.9446, 0.5233], ["O", 0.4878, 0.6154, 0.9126], ["O", 0.6213, 0.9788, 0.3616], ["O", 0.893, 0.2213, 0.6601], ["N", 0.1952, 0.3941, 0.9708], ["Si", 0.4719, 0.5774, 0.6281], ["N", 0.6804, 0.3519, 0.3788], ["Si", 0.1428, 0.4468, 0.296], ["Si", 0.319, 0.1079, 0.4783], ["Si", 0.4432, 0.8952, 0.1237], ["O", 0.3973, 0.4968, 0.7048], ["Si", 0.9383, 0.5526, 0.3602], ["O", 0.4234, 0.5894, 0.5056], ["Ga", 0.1226, 0.2236, 0.365], ["O", 0.2086, 0.4085, 0.1832], ["O", 0.2789, 0.1103, 0.2163], ["N", 0.3906, 0.2646, 0.0703], ["O", 0.6764, 0.3762, 0.7488], ["N", 0.1687, 0.1538, 0.0303], ["N", 0.4772, 0.6894, 0.714], ["O", 0.0104, 0.6132, 0.6966], ["Si", 0.4882, 0.3587, 0.0798], ["O", 0.9909, 0.382, 0.1369], ["Si", 0.8651, 0.788, 0.2521], ["Si", 0.909, 0.2525, 0.9359], ["Si", 0.3394, 0.9761, 0.9133], ["Si", 0.5311, 0.5398, 0.0136], ["O", 0.8203, 0.5079, 0.6567], ["N", 0.2347, 0.6283, 0.0829], ["O", 0.1531, 0.2247, 0.7853], ["Ga", 0.0388, 0.4433, 0.0095], ["Si", 0.5498, 0.8791, 0.9184], ["O", 0.569, 0.4125, 0.9717], ["Ga", 0.4155, 0.1299, 0.1228], ["O", 0.4375, 0.376, 0.3837], ["N", 0.0634, 0.1732, 0.2318], ["Ga", 0.1189, 0.9459, 0.4648], ["O", 0.061, 0.5847, 0.9482], ["O", 0.7256, 0.1147, 0.7496], ["O", 0.1081, 0.7915, 0.0377], ["Ga", 0.6617, 0.3228, 0.8847], ["Si", 0.8189, 0.3376, 0.3491], ["O", 0.5122, 0.118, 0.7123], ["Si", 0.933, 0.2116, 0.5341], ["O", 0.7881, 0.7463, 0.1555], ["N", 0.9996, 0.3484, 0.8917], ["Si", 0.1109, 0.8328, 0.1659], ["O", 0.9616, 0.5492, 0.4915], ["O", 0.6834, 0.7824, 0.431], ["O", 0.7916, 0.3093, 0.9513], ["O", 0.1976, 0.7677, 0.2458], ["Si", 0.6914, 0.4893, 0.3588], ["O", 0.5871, 0.1977, 0.8993], ["O", 0.9884, 0.8139, 0.216], ["O", 0.7132, 0.5774, 0.4573], ["Si", 0.3853, 0.1591, 0.7282], ["N", 0.2728, 0.2218, 0.4089], ["N", 0.2437, 0.0029, 0.4118], ["Si", 0.1498, 0.0961, 0.1531], ["Ga", 0.5563, 0.2966, 0.308], ["O", 0.0643, 0.358, 0.3498], ["O", 0.9171, 0.1446, 0.8562], ["O", 0.9036, 0.0961, 0.4821], ["Si", 0.7212, 0.9062, 0.4087], ["O", 0.0565, 0.5529, 0.2934], ["N", 0.3009, 0.1232, 0.6181], ["N", 0.1618, 0.9597, 0.188], ["O", 0.5827, 0.3252, 0.1649], ["Si", 0.9131, 0.5909, 0.6119]]}, "run_times": ["r²SCAN and HSE06 on the channel's crystal in our DFT code (4 atoms): 11 s on 16 vCPUs (Intel Xeon).", "melt, quench and vibrations of the glass with PET-MAD, 6 runs (123 atoms): 2,145 to 3,449 s each on 4 vCPUs (AMD EPYC).", "r²SCAN relaxation of the glass in our DFT code, 6 runs (123 atoms): 153 to 529 s each on 16 vCPUs (AMD EPYC, Intel Xeon).", "levels of the glass in our DFT code, once with HSE06 and twice with dielectric-dependent PBE0, 6 runs (123 atoms): 252 to 461 s each on 16 vCPUs (AMD EPYC, Intel Xeon).", "melt and quench of the insulator on the channel with PET-MAD, 10 runs (306 atoms): 658 to 2,105 s each on 16 vCPUs (AMD EPYC, Intel Xeon).", "r²SCAN relaxation of the stack in our DFT code, 10 runs (396 atoms): 363 to 963 s each on 16 vCPUs (AMD EPYC, Intel Xeon)."]}